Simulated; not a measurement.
{"formula": "Y2Ti2Ge2C", "space_group": "I4/mmm", "property": "magnetic moments under pressure", "method": {"name": "r²SCAN, from cells of slightly less and more volume with the shape and atoms relaxed, at 0 K", "program": "dft", "known_error": "In our tests of r²SCAN on three strongly magnetic metals, the net moment's fall with pressure was within 12% of the measured one in two of them, but three times too small in YFe₂, and in 29 crystals whose d ln m/d ln V was 1 or more, another meta-GGA found no magnetic order in half, and typically differed by a factor of two in the rest."}, "notes": ["The remaining notes are on the crystal's structure and ground state.", "r²SCAN can give a metal moments that are too large, or that the real one lacks, and can choose the wrong order."], "caution": "Some of these results are doubtful; see the notes after them.", "values": {"log_moment_slope_with_log_volume": 0.78, "hydrostatic_bulk_modulus_GPa": 107}, "structure": {"cell": {"a": 4.172, "c": 15.027}, "sites": [["Y", "4e", 0, 0, 0.1667], ["Ti", "4c", 0, 0.5, 0], ["Ge", "4e", 0, 0, 0.3737], ["C", "2a", 0, 0, 0]], "relaxed_in": "r²SCAN", "starting_structure": "a calculated one from the Alexandria database"}, "ground_state": {"method": "r²SCAN", "program": "dft", "energy_above_hull_meV_per_atom": 5, "magnetic_order": "ferromagnetic"}, "notes_on_the_results": {"notes": ["With 2% less and more volume (steps of 0.02 in ln V), and the shape and atoms relaxed, in the same magnetic order, the pressure changes by +2.24 and −2.03 GPa, which is a bulk modulus of 107 GPa. Each 1% of volume changes a by 0.30% and c by 0.40%.", "The integral of the spin density's size, which is 0.35 μB per atom, changes by −1.60% when squeezed and by +1.51% when stretched, so d ln m/d ln V is 0.78. The net moment changes by −0.018 and +0.015 μB per formula unit.", "Its elastic constants didn't settle whether the structure is mechanically stable, and these results are for it with its symmetry kept."]}, "run_times": {"this_property": ["r²SCAN relaxation in a fixed cell, 5 runs (7 atoms, 800 k-points, spin-polarised): from 20 s (2 steps) to 35 s (4 steps) on 16 vCPUs (Intel Xeon), summing to 2.4 min."]}}